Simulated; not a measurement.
{"subject": "a clean grain boundary", "material": "Ir (fcc)", "boundary": "Σ5 (430)/(100)[001] asymmetric tilt boundary", "method": "Plane-wave PAW DFT in our DFT code, at 0 K, without vibrations or spin–orbit coupling. The cell is a periodic bicrystal of 71 atoms, with two equivalent boundaries about 14 Å apart. r²SCAN relaxed its atoms (to 0.01 eV/Å, from a shaken start in place of the program's test for saddles) and its third vector, with the other two held at r²SCAN's bulk lattice. The boundary's energy is the bicrystal's excess over the perfect crystal, on the same k-points in the plane. The work of separation is the energy to part one boundary into two faces in the same repeat, so it has no plastic work and no larger reconstruction. The faces are as the cut leaves them, and may keep part of the boundary. r²SCAN relaxed the faces on a coarser mesh, and their energy is on the bicrystal's. The values in PBEsol and RPBE are single points on r²SCAN's structures, scaled evenly to each method's own bulk volume. The bicrystal's mesh has 96 k-points, a Gaussian smearing of 0.15 eV is extrapolated to none, and the smooth cutoff's middle is 570 eV in r²SCAN, 450 eV in PBEsol and 450 eV in RPBE. The search for lower electronic states was on for these energies.", "search": "Potentials only proposed the structures. 1,002 trials, many with annealing, varied the grains' slide and the boundary's number of atoms, in repeats of up to 2 coincidence cells. Most ran on the learned potential NEP89, and the learned potential PET-MAD ranked the best. The first two searches, which were independent, ended on the same energy. r²SCAN relaxed 3 candidates, and this is the lowest that ended soundly, or the simplest within 0.003 J/m² plus 0.7% of it. The cut is the weakest that the potential found among 49 flat and wavy ones.", "lab_check": "This sort missed its lab check, of clean boundaries in metals. The median of three of our higher-energy boundaries stood for a polycrystal. The energies were measured hot, and ours are at 0 K. Works of separation are unchecked.", "our_tests": "These are of samples from all our crystals. Of 62 boundaries searched again, about three times as long and from other seeds, 4 fell by 3 to 5% in energy and no other by over 1%. In 30, grains 1.7 times as thick changed the energy by 1.3% on average (at most 6.5%), and the excess volume by 0.03 Å (10% of its mean). Relaxing 13 again, with no symmetry and the program's own tolerances and test for saddles, left 12 within 0.5%, while one grain of the other transformed. On six, VASP's r²SCAN was within 3% of our DFT code's in the work of separation, and in the energy within 4%, or 0.003 J/m² for a twin of 0.02.", "geometry": {"disorientation_deg": 36.9, "lower_grain's_directions": {"x": "[001]", "y": "[3-40]"}, "r²SCAN_lattice_constants_A": [3.845, 3.845, 3.845], "in_series": ["the misorientation of the (310) twin, on other planes through [001], at 18.4° (the plane's inclination to (310))"]}, "boundary_energy_J_m2": {"r²SCAN": 1.814, "PBEsol": 1.987, "RPBE": 1.661}, "work_of_separation_J_m2": {"r²SCAN": 4.63, "PBEsol": 4.83, "RPBE": 3.74}, "agreement": "The methods agree on the sign of the boundary's energy, and span 18% of r²SCAN's value. The methods agree on the sign of the work of separation, and span 24% of r²SCAN's value.", "r²SCAN_form": {"about": "A bond joins atoms within 3.28 Å. An atom is disturbed if its nearest shells, of twelve or more atoms, lie, as a root mean square, over a tenth of the shortest bond from their places in either grain. A hole's radius is the distance from its middle to the nearest nucleus. Counts are for one boundary.", "excess_volume_A3_per_A2": 0.43, "repeat_in_coincidence_cells": 1, "repeat's_area_A2": 37.0, "the_boundary's_plane_is": "no mirror or glide plane", "disturbed_atoms_per_nm2": 35.2, "net_bonds_missing_per_nm2": 27.1, "bonds_cut_in_separation_per_nm2": 40.6, "shortest_distances_A": {"bicrystal": {"Ir–Ir": 2.45}, "bulk": {"Ir–Ir": 2.72}}, "roomiest_hole's_radius_A": {"bicrystal": 2.22, "bulk": 1.92}}, "r²SCAN_sites": {"about": "The 12 most disturbed of the boundary's unlike sites, and then the bulk's.", "columns": ["element", "height_over_the_boundary_A", "in_each_repeat", "bonds", "shortest_bond_A", "mean_bond_A", "voronoi_volume_A3", "bader_charge_e"], "rows": [["Ir", -1.21, 1, 11, 2.56, 2.77, 15.6, -0.05], ["Ir", 0.84, 1, 10, 2.5, 2.75, 15.7, -0.07], ["Ir", 0.69, 1, 11, 2.61, 2.8, 16.4, -0.04], ["Ir", -0.98, 1, 10, 2.45, 2.65, 14.2, -0.02], ["Ir", 0.94, 1, 10, 2.45, 2.68, 14.9, 0.0], ["Ir", -0.38, 1, 10, 2.65, 2.78, 17.2, 0.02], ["Ir", 0.77, 1, 10, 2.69, 2.74, 16.7, 0.02], ["Ir", -1.65, 1, 10, 2.5, 2.67, 15.0, -0.01], ["Ir", 2.71, 1, 10, 2.61, 2.68, 15.2, 0.02], ["Ir", -2.38, 1, 11, 2.66, 2.72, 15.4, 0.0], ["Ir", -2.72, 1, 11, 2.66, 2.71, 14.9, 0.02], ["Ir", 2.65, 1, 11, 2.63, 2.72, 15.1, -0.03], ["Ir", "bulk", null, 12, 2.72, 2.72, 14.2, 0.0]]}, "r²SCAN_other_forms": [{"repeat_in_coincidence_cells": 2, "boundary_energy_J_m2": 1.898, "excess_volume_A3_per_A2": 0.38}, {"repeat_in_coincidence_cells": 1, "boundary_energy_J_m2": 1.904, "excess_volume_A3_per_A2": 0.41}], "r²SCAN_structure": {"about": "The relaxed bicrystal, in Cartesian Å. One boundary lies at z = 14.08, and the other at about 1.", "cell": [[3.845, 0.0, 0.0], [1.922, 9.612, 0.0], [-1.922, -2.695, 28.153]], "atoms": ["Ir 4.81 8.14 0.05", "Ir 2.88 6.13 0.13", "Ir 2.88 2.03 0.20", "Ir 0.96 0.17 1.27", "Ir 0.96 2.75 1.87", "Ir 4.81 5.65 2.11", "Ir 4.81 8.29 2.55", "Ir 2.88 1.34 2.85", "Ir 2.88 4.08 3.27", "Ir 2.88 6.72 3.61", "Ir 0.96 -0.21 4.01", "Ir 0.96 2.51 4.45", "Ir 0.96 5.20 4.79", "Ir 4.81 7.87 5.19", "Ir 2.88 0.95 5.55", "Ir 2.88 3.64 5.97", "Ir 2.88 6.35 6.34", "Ir 0.96 -0.57 6.71", "Ir 0.96 2.11 7.11", "Ir 0.96 4.81 7.49", "Ir 4.81 7.50 7.86", "Ir 2.88 0.57 8.26", "Ir 2.88 3.27 8.63", "Ir 2.88 5.97 9.01", "Ir 2.88 8.66 9.42", "Ir 0.96 1.75 9.78", "Ir 0.96 4.41 10.18", "Ir 0.96 7.10 10.52", "Ir 2.88 0.21 10.96", "Ir 2.88 2.89 11.36", "Ir 2.88 5.53 11.70", "Ir 2.88 8.27 12.12", "Ir 0.96 1.32 12.42", "Ir 0.96 3.96 12.86", "Ir 0.96 6.86 13.10", "Ir 2.88 -0.17 13.70", "Ir 2.88 7.58 14.77", "Ir 2.88 3.48 14.84", "Ir 0.96 1.47 14.92", "Ir 0.96 5.35 15.02", "Ir 0.96 7.36 16.72", "Ir 2.88 1.54 16.74", "Ir 0.96 3.40 16.78", "Ir 2.88 5.38 16.78", "Ir 0.96 -0.38 16.78", "Ir -0.96 -0.37 18.65", "Ir 2.88 7.29 18.67", "Ir 0.96 5.39 18.67", "Ir 2.88 3.45 18.69", "Ir 0.96 1.52 18.71", "Ir 0.96 -0.39 20.59", "Ir 0.96 7.31 20.59", "Ir 0.96 3.48 20.60", "Ir 2.88 1.54 20.60", "Ir 2.88 5.37 20.61", "Ir 0.96 1.55 22.51", "Ir 0.96 5.38 22.52", "Ir 2.88 3.44 22.53", "Ir -0.96 -0.39 22.53", "Ir 2.88 7.31 22.54", "Ir 2.88 5.40 24.42", "Ir 0.96 3.47 24.44", "Ir 2.88 1.52 24.46", "Ir 0.96 -0.37 24.46", "Ir -0.96 -2.33 24.47", "Ir 0.96 -2.32 26.34", "Ir 0.96 1.54 26.34", "Ir 2.88 3.52 26.35", "Ir 0.96 5.38 26.39", "Ir -0.96 -0.44 26.40", "Ir -0.96 1.57 28.10"]}, "run_times": ["search for the boundary's low forms, on the learned potential NEP89 (in LAMMPS) and the learned potential PET-MAD, 2 runs: 268 to 579 s each on 16 vCPUs (AMD EPYC).", "r²SCAN relaxation of the bulk, in our DFT code (1 atoms): 14 s on 16 vCPUs (AMD EPYC).", "r²SCAN relaxation of one form of the boundary, with single points of it and of the perfect crystal, in our DFT code, 2 runs (68 to 71 atoms): 423 to 487 s each on 16 vCPUs (AMD EPYC).", "r²SCAN relaxation of one form of the boundary, with single points of it and of the perfect crystal, in our DFT code (132 atoms): 426 s on 32 vCPUs (AMD EPYC).", "r²SCAN single points of the bicrystal and the perfect crystal, in our DFT code, in which at least one calculation stopped for want of memory: 1,937 s on 16 vCPUs (Intel Xeon).", "r²SCAN single points of the bicrystal and the perfect crystal, in our DFT code, 2 runs (71 to 132 atoms): 2,197 to 3,857 s each on 32 vCPUs (AMD EPYC).", "search for the weakest cut, on the learned potential PET-MAD (71 atoms): 101 s on 16 vCPUs (AMD EPYC).", "r²SCAN relaxation and single point of the cleaved cell, in our DFT code (71 atoms): 4,130 s on 16 vCPUs (AMD EPYC).", "PBEsol relaxation of the bulk, in our DFT code (1 atoms): 16 s on 16 vCPUs (AMD EPYC).", "PBEsol single points of the bicrystal and the perfect crystal, in our DFT code (71 atoms): 1,129 s on 16 vCPUs (AMD EPYC).", "PBEsol single point of the cleaved cell, in our DFT code (71 atoms): 952 s on 16 vCPUs (AMD EPYC).", "RPBE relaxation of the bulk, in our DFT code (1 atoms): 12 s on 16 vCPUs (AMD EPYC).", "RPBE single points of the bicrystal and the perfect crystal, in our DFT code (71 atoms): 1,193 s on 16 vCPUs (AMD EPYC).", "RPBE single point of the cleaved cell, in our DFT code (71 atoms): 807 s on 16 vCPUs (AMD EPYC).", "r²SCAN single points of the bicrystal and the perfect crystal, in our DFT code (68 atoms): 4,613 s on 16 vCPUs (AMD EPYC)."]}